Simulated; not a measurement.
{"formula": "K2CeYTe4", "space_group": "P2/m", "property": "orbital make-up of the electronic states", "method": {"name": "r²SCAN+rVV10, with Löwdin's projections of the states", "program": "our DFT code", "known_error": "In our tests on 61 crystals, our DFT code and VASP agreed within 0.05 eV on a centre and 1 point on a share nine times in ten, but another choice of orbitals often changes a share by 10 to 60% of itself, and typically moves a centre by 0.1 eV, or by 0.3 for an early metal's d and 0.7 for a metal's p."}, "notes": ["Our DFT code projects the states on free atoms' orbitals, made orthogonal by Löwdin's method, and our own script averages over energy, so counts and shares are approximate.", "A shell's centre is the mean energy of the middle 80% of its filled states, over all its element's atoms, and its marks are the means around their 10% and 90% points. Its count includes its share of the bonds, so a formally empty shell has one too.", "Energies are from the valence-band top, and states are counted down to −12 eV, or −17 for K 3p, Ce 5d, Y 4d, Te 5s and Te 5p. A shell may have gaps between its marks, so its centre is a mean and needn't be a level. Weight in a distant band can pull a mark far out, and the centre too.", "The shares of the highest filled and the lowest empty state are means over any states that are degenerate with them. Those within 0.3 eV can differ, since a flatter band nearby can outweigh that state.", "The rest of the states lies in shells that aren't named, such as most elements' outer s, or in no orbital, as between the atoms. Most metals' empty p shells aren't projected on, so their neighbours' counts and shares take in part of that weight.", "The d shells of Ce and Y are wide enough to take in part of the neighbours' states, so their weight in the filled states can be too high.", "These states are calculated without spin–orbit coupling, which would split Ce 4f and Te 5p.", "The remaining notes are on the crystal's structure and ground state.", "r²SCAN leaves the 4f electron of trivalent Ce at the Fermi level, which can make an insulator a metal. A partly filled 4f shell has several states in r²SCAN, and a calculation can end in one that is up to 0.1 eV per atom above the lowest.", "r²SCAN+rVV10 can choose the wrong magnetic order, or give one to a crystal that really has none."], "caution": "The crystal's structure or ground state is in some doubt; see the notes after the results.", "structure": {"cell": {"a": 7.893, "b": 4.553, "c": 8.507, "beta": 107.97}, "sites": [["K", "1a", 0, 0, 0], ["K", "1e", 0.5, 0.5, 0], ["Ce", "1f", 0, 0.5, 0.5], ["Y", "1g", 0.5, 0, 0.5], ["Te", "2m", 0.2472, 0, 0.717], ["Te", "2n", 0.27, 0.5, 0.2868]], "relaxed_in": "r²SCAN+rVV10", "starting_structure": "a calculated one from the Alexandria database"}, "values": {"filled_shells": {"K 3p": {"electrons_per_atom": 6.0, "centre_eV": -14.31, "lower_mark_eV": -14.4, "upper_mark_eV": -14.2}, "Ce 5d": {"electrons_per_atom": 1.8, "centre_eV": null, "lower_mark_eV": null, "upper_mark_eV": -1.8}, "Ce 4f": {"electrons_per_atom": 1.2, "centre_eV": -0.13, "lower_mark_eV": -1.5, "upper_mark_eV": 0.0}, "Y 4d": {"electrons_per_atom": 1.8, "centre_eV": null, "lower_mark_eV": null, "upper_mark_eV": -1.8}, "Te 5s": {"electrons_per_atom": 1.7, "centre_eV": -10.6, "lower_mark_eV": -10.9, "upper_mark_eV": -10.4}, "Te 5p": {"electrons_per_atom": 4.8, "centre_eV": -2.19, "lower_mark_eV": -3.2, "upper_mark_eV": -1.3}}, "shares_within_0.3_eV_of_the_valence_band_top_percent": {"Ce 4f": 99}, "shares_within_0.3_eV_of_the_conduction_band_bottom_percent": {"Ce 4f": 82, "Y 4d": 7, "Ce 5d": 5, "Te 5p": 3, "the rest": 3}, "shares_of_the_highest_filled_state_percent": {"Ce 4f": 100}, "shares_of_the_lowest_empty_state_percent": {"Y 4d": 44, "Ce 5d": 37, "Te 5p": 6, "the rest": 13}}, "ground_state": {"method": "r²SCAN+rVV10", "program": "our DFT code", "energy_above_hull_meV_per_atom": 4, "magnetic_order": "antiferromagnetic", "kind_of_order_is_decided_in_this_method": false}, "notes_on_the_results": {"notes": ["Part of Ce 5d lies far down, among the s bands, which pull its lower mark down to −9.3 eV, and can pull its centre too, which comes out at −2.98 eV, so neither is given as a value.", "Part of Y 4d lies far down, among the s bands, which pull its lower mark down to −8.9 eV, and can pull its centre too, which comes out at −2.86 eV, so neither is given as a value.", "The highest energy at which K 3p holds most of the states is −14.15 eV, and the next band begins 2.90 eV above that.", "The remaining notes are on the crystal's structure and ground state.", "The magnetic order is undecided, since the lowest states are too close to rank with confidence.", "Beside the open 4f shell of trivalent Ce, the gap in r²SCAN+rVV10 usually opens at the 4f levels, and one of this size was typically a third of HSE06's in our tests."]}, "run_times": {"this_property": ["Our DFT code, r²SCAN+rVV10 single point with density of states (16 atoms, 4×4×4 k-mesh, 9×9×9 k-mesh for the density of states, spin-polarised): 21 min on 16 vCPUs (Intel Xeon)."]}}